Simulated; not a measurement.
{"step": "O–H → H on another O, sought towards the channel's middle, in a cell of charge +1", "site": "one of the stack's own O atoms", "place": "6.3 Å into the amorphous InGa₃Zn₂O₈ from interface 2, amorphous InGa₃Zn₂O₈ over amorphous HfO₂", "stack": "amorphous HfO₂ on amorphous InGa₃Zn₂O₈", "series": ["a proton's hop in amorphous InGa₃Zn₂O₈, towards the channel's middle, in a stack of amorphous HfO₂ on amorphous InGa₃Zn₂O₈, by its depth at interface 2, amorphous InGa₃Zn₂O₈ over amorphous HfO₂"], "model": "The clean cell has 260 atoms and is 11.0 × 11.0 Å in the plane. It repeats 14 Å of amorphous InGa₃Zn₂O₈ and 12 Å of amorphous HfO₂, with no vacuum. The periodic stack has 14 Å of amorphous InGa₃Zn₂O₈ and 12 Å of amorphous HfO₂, with two abrupt interfaces and no hydrogen. Both glasses were melted and quenched together, with walls to keep their cations from mixing, on the learned potential NEP89, and then annealed on the learned potential PET-MAD, while a restraint kept the layers from polarising along the normal. This one was chosen from 8 that r²SCAN relaxed, by their energies, gaps, built-in fields and odd coordinations. It was quenched as InGaZnO₄, and Ga then replaced half of the In, evenly in depth and on the sites with fewer neighbours. r²SCAN aged it by keeping whichever of 601 local disturbances lowered it, and relaxed its atoms and its period at a fixed area. The glass rearranged on that replacement, with atoms moving by up to 2.3 Å, so a site may have other neighbours than in the InGaZnO₄ stack. It is one model of many possible local structures.", "method": "Plane-wave PAW DFT in our DFT code, with waves that fade out about a cutoff of 510 eV and end at 561, the one k-point (¼, ¼, ¼) and 0.01 eV of Gaussian smearing. A model of springs sketched routes for this step, with its possible partners and the sides from which they meet. A learned potential followed those, and proposed 4 routes. The meta-GGA r²SCAN took a single point at each one's top, and relaxed the ends of each, with all atoms free in a fixed lattice. It ran a climbing-image nudged elastic band of five inner images on 2 of them, and the one with about the lowest top is given, with a preference for the named bonds and for low ends. The screened hybrid HSE06 then relaxed that route's ends and band again. The values in the double range-separated hybrid HISS are single points on HSE06's structures. A charge's periodic images are removed by this study's own solution of Komsa and Pasquarello's model for layered dielectrics. A band edge is the bulk's in the same functional, lined up by the potential in its layer. Every functional's start, top and end were solved with a search for lower electronic states. This is one step at one site of one model, and another mechanism can be lower. The energies have no vibrations, tunnelling or temperature.", "known_errors": "Against 10 measured activation energies of H₂'s reaction with dangling bonds and of the H's loss, with zero-point terms, HSE06 was 0.35 eV off on average (16% of their size). That missed our marks, but beat predicting no change between like cases. The others' mean misses were: HISS 0.36 eV (17%), r²SCAN 0.39 eV (18%). At the Si and Ge of a channel, its barriers counted from H₂ in the gas were on average 0.33 eV too low (21%), and its energies to free an H atom 0.48 eV too high (18%). Some of the measured barriers count from H₂ dissolved in the oxide, which could move that first error by 0.1 eV (6%) either way. Those are all in Si, SiGe, SiC or SiO₂, and no other material's, passivant's or step's energy was checked. In 162 cases drawn at random, a wider search from another seed found a top over 0.1 eV lower in r²SCAN for 11, by up to 1.05 eV (65% of its barrier). In 124 cases, VASP's r²SCAN barrier on the same structures differed by 0.01 eV on average (0.9%).", "notes": ["In HSE06 and r²SCAN the start lies under 0.03 eV below the top, and so is hardly a minimum.", "In r²SCAN another route's start, with the reactants placed otherwise, lies 0.37 eV under this one's, so the barrier from there is that much higher.", "In r²SCAN another route's end, with the products placed otherwise, lies 0.31 eV under this one's, so the barrier from there is that much higher.", "The two paths differ in whether In23–O196 changes, so some of the functionals' spread may come from that."], "conventions": "The reaction energy is the end's less the start's. Each is this route's own local minimum, with the reactants or the products side by side, and their lowest form can lie well under it. Atoms keep their numbers in the clean stack, but for added ones and the site's own H, which follow those, and z runs across the layers. Each near atom is given in one periodic image, so a bond may cross the cell's edge. An IAO charge is an atom's charge in our DFT code's intrinsic atomic orbitals. This thin cell's gap is wider than the bulk's, so it can hold a carrier on atoms that it would leave in a thick layer.", "bonds_in_HSE06": {"broken": ["Ga3–O105", "In23–O196", "Ga40–O123", "O122–H261"], "formed": ["Ga40–O122", "O105–H261"]}, "barrier_eV": {"HSE06": 0.01, "HISS": 0.03, "r²SCAN": 0.0}, "reverse_barrier_eV": {"HSE06": 0.8, "HISS": 0.98, "r²SCAN": 0.73}, "reaction_energy_eV": {"HSE06": -0.79, "HISS": -0.95, "r²SCAN": -0.73}, "agreement_of_the_functionals": {"spread_of_the_barrier": "0.03 eV, where HSE06's barrier is 0.01 eV", "all_give_the_reaction_energy_one_sign": true}, "paths": {"HSE06": {"distance_along_it_angstrom": [0.0, 0.61, 0.98, 1.32, 1.74, 2.18, 2.53], "uncorrected_energy_eV": [0.0, 0.02, -0.37, -0.59, -0.69, -0.76, -0.77], "lengths_angstrom": {"Ga3–O105": [2.17, 2.7, 2.78, 2.75, 2.8, 2.89, 2.93], "In23–O196": [2.45, 2.52, 2.54, 2.58, 2.62, 2.71, 2.85], "Ga40–O122": [2.43, 2.33, 2.13, 1.98, 1.94, 1.91, 1.9], "Ga40–O123": [2.06, 2.06, 2.07, 2.14, 2.22, 2.3, 2.38], "O105–H261": [1.81, 1.4, 1.02, 0.98, 0.97, 0.97, 0.97], "O122–H261": [0.99, 1.1, 1.52, 1.83, 2.14, 2.47, 2.59]}}, "r²SCAN": {"distance_along_it_angstrom": [0.0, 0.33, 0.69, 1.06, 1.48, 1.89, 2.31], "uncorrected_energy_eV": [0.0, 0.01, -0.04, -0.46, -0.61, -0.69, -0.71], "lengths_angstrom": {"Ga3–O105": [2.18, 2.47, 2.74, 2.77, 2.77, 2.84, 2.92], "Ga40–O122": [2.35, 2.34, 2.24, 2.03, 1.95, 1.92, 1.91], "Ga40–O123": [2.08, 2.08, 2.08, 2.11, 2.22, 2.28, 2.41], "O105–H261": [1.83, 1.64, 1.26, 1.0, 0.97, 0.97, 0.97], "O122–H261": [1.0, 1.03, 1.21, 1.65, 1.97, 2.29, 2.52]}}}, "hydrogen's_vibrations_in_r²SCAN": {"moving_atoms_with_all_others_held": ["H261"], "harmonic_modes_per_cm": {"start": [998, 1064, 3022], "top": [1144, 1181, 2501], "end": [761, 1011, 3497]}, "note": "The top's unstable mode needs atoms that are held here, so it isn't among these, and the top's zero-point term keeps a mode too many.", "zero_point_energy_to_add_eV": {"barrier": {"H": -0.016, "D": -0.011}, "reverse_barrier": {"H": -0.027, "D": -0.019}, "reaction_energy": {"H": 0.011, "D": 0.008}}}, "rates": {"about": "Estimates as (kT/h) exp(−barrier/kT), with any zero-point term above, and with no entropy or tunnelling. They are for atoms that already lie as at that end, so the supply of a reactant isn't in them. A barrier under 0.15 eV has none, nor has a path with no top between its ends, or an end that is held or that lies over a dip. The isotope ratio is from the harmonic partition functions of the modes above. An error of 0.1 eV is a factor of 18 at 125 °C, and of 6 at 400 °C.", "reverse at 125 °C": {"log10_per_second": {"HSE06": 3.1, "HISS": 0.9, "r²SCAN": 4.0}, "spread_in_decades": 3.1, "rate_over_that_with_D_for_every_moving_H": 1.3}, "reverse at 400 °C": {"log10_per_second": {"HSE06": 7.4, "HISS": 6.0, "r²SCAN": 7.9}, "spread_in_decades": 1.9, "rate_over_that_with_D_for_every_moving_H": 1.2}}, "electrons_in_HSE06": {"gap of amorphous InGa₃Zn₂O₈, eV": 2.86, "start": {"iao_charges": {"H261": 0.37, "O105": -0.9, "O122": -0.71}}, "top": {"iao_charges": {"H261": 0.36, "O105": -0.91, "O122": -0.73}}, "end": {"iao_charges": {"H261": 0.38, "O105": -0.81, "O122": -0.79}}}, "ends_in_HSE06": {"start": [{"atom": "H261", "bonds_angstrom": {"O122": 0.992}}, {"atom": "O105", "bonds_angstrom": {"Ga5": 1.921, "Zn47": 2.046, "Ga3": 2.171, "In26": 2.252}, "bond_angles_degrees": [78.1, 84.1, 97.2, 97.8, 118.2, 162.9]}, {"atom": "O122", "bonds_angstrom": {"H261": 0.992, "Ga17": 1.889, "Ga16": 1.976}, "bond_angles_degrees": [99.4, 107.2, 120.3]}], "end": [{"atom": "H261", "bonds_angstrom": {"O105": 0.969}}, {"atom": "O105", "bonds_angstrom": {"H261": 0.969, "Ga5": 1.995, "Zn47": 2.04, "In26": 2.297}, "bond_angles_degrees": [79.4, 96.8, 103.0, 104.9, 122.7, 145.2]}, {"atom": "O122", "bonds_angstrom": {"Ga17": 1.83, "Ga16": 1.893, "Ga40": 1.901}, "bond_angles_degrees": [105.8, 118.8, 131.7]}]}, "near_atoms_in_HSE06_angstrom": {"start": {"H261": [-0.01, 0.03, -0.11], "O122": [-0.14, 0.6, -0.91], "O105": [-0.06, -1.21, 1.2], "Zn47": [1.51, -1.74, -0.01], "Ga16": [-1.93, -0.04, -1.46], "Ga17": [0.1, 2.39, -0.37], "Ga5": [-1.76, -0.59, 1.83], "O260": [-2.63, -0.62, 0.12], "O250": [-1.17, 1.2, 1.97], "O121": [1.2, 2.39, 1.08], "O68": [1.32, -1.76, -1.9], "Ga40": [0.88, -0.34, -2.9], "O211": [2.89, -0.45, 0.65], "O123": [-1.03, -1.07, -2.67], "In26": [1.65, -1.33, 2.67], "Ga29": [2.84, 1.32, 1.25], "O65": [-1.6, 3.04, -0.19], "O251": [1.81, 0.8, 2.88], "O101": [-0.53, -3.48, -0.78], "Ga19": [0.26, 1.9, 3.06], "Ga3": [-0.52, -3.33, 1.15], "O236": [1.21, 3.11, -1.6], "O95": [1.39, -3.21, 1.62], "O249": [-2.19, -2.55, 1.99], "O196": [4.23, -3.84, 2.84], "In23": [-5.27, -4.88, 4.47]}, "top, those over 0.1 Å from the start": {"H261": [0.0, 0.0, 0.0], "O105": [0.04, -0.87, 1.1], "O250": [-1.22, 1.25, 2.06], "Ga3": [-0.57, -3.5, 1.13], "O95": [1.27, -3.15, 1.57], "O249": [-2.08, -2.53, 1.94]}, "end, those over 0.1 Å from the start": {"H261": [0.22, 0.23, 1.07], "O122": [-0.13, 0.75, -1.44], "O105": [0.08, -0.71, 1.25], "Zn47": [1.35, -1.62, -0.06], "Ga17": [0.1, 2.36, -0.6], "O250": [-1.27, 1.23, 2.13], "O121": [1.08, 2.24, 0.94], "O68": [1.28, -1.64, -1.93], "Ga40": [0.88, -0.11, -2.81], "O123": [-1.23, -1.21, -2.7], "In26": [1.8, -1.29, 2.66], "Ga19": [0.23, 1.86, 3.15], "Ga3": [-0.6, -3.56, 1.11], "O236": [1.26, 3.26, -1.66], "O95": [1.19, -3.05, 1.5], "O249": [-2.06, -2.51, 1.92], "O196": [4.03, -3.65, 2.71], "In23": [-5.19, -4.91, 4.54]}}, "other_routes_in_r²SCAN": ["Its top lies 0.13 eV over the given one's."], "run_times": ["r²SCAN relaxation in our DFT code (260 atoms): 227 s on 16 vCPUs (AMD EPYC).", "r²SCAN single point with a search for lower states in our DFT code, 4 runs (260 to 261 atoms): 201 to 273 s each on 32 vCPUs (AMD EPYC).", "sketches of the reaction's routes from a model of springs: 4 s on 2 vCPUs (AMD EPYC).", "searches for saddles and their ends with a learned potential, and not DFT (261 atoms): 32 s on one shared H100.", "r²SCAN single point in our DFT code, 4 runs (261 atoms): 93 to 107 s each on 16 vCPUs (AMD EPYC, Intel Xeon).", "r²SCAN relaxation of a reaction's end in our DFT code, 8 runs (261 atoms): 183 to 290 s each on 16 vCPUs (AMD EPYC).", "r²SCAN elastic band in our DFT code, 2 runs (261 atoms): 783 to 941 s each on 32 vCPUs (AMD EPYC).", "HSE06 relaxation in our DFT code (260 atoms): 405 s on 32 vCPUs (AMD EPYC).", "HSE06 single point with a search for lower states in our DFT code (260 atoms): 1,134 s on 32 vCPUs (AMD EPYC).", "HSE06 relaxation of a reaction's end in our DFT code, 2 runs (261 atoms): 21 to 22 s each on one H200.", "HSE06 elastic band in our DFT code (261 atoms): 126 s on one H200.", "HSE06 single point with a search for lower states in our DFT code (261 atoms): 65 s on one H200.", "HSE06 single point with a search for lower states in our DFT code, 2 runs (261 atoms): 64 to 67 s each on one H100.", "HISS single point with a search for lower states in our DFT code (261 atoms): 85 s on one H100.", "HISS single point with a search for lower states in our DFT code (260 atoms): 1,857 s on 32 vCPUs (Intel Xeon).", "HISS single point with a search for lower states in our DFT code, 2 runs (261 atoms): 84 to 88 s each on one H200.", "r²SCAN displacements of hydrogen in our DFT code, 3 runs (261 atoms): 331 to 383 s each on 16 vCPUs (AMD EPYC)."]}